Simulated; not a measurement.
{"formula": "MgSb2Se4", "space_group": "Cmc2_1", "property": "relaxed structure and formation energy", "method": {"name": "r²SCAN+rVV10", "program": "dft", "known_error": "On crystals of molecules or chains in our tests, it missed measured formation enthalpies by 0.07 eV per atom and volumes by 3% on average. Its competing phases and elements may have used any of our builds. Put on one zero, their energies agreed within 0.13 meV per atom in nine of ten, but about one magnetic run in fifty ended in another state."}, "notes": ["A learned potential took the relaxation's first steps, and DFT finished it. No distortion of lower symmetry was looked for, except any that an order of spins or orbitals brings, so the crystal may be unstable against one.", "The values with spin–orbit coupling rest on a further run, with no atom moved. All the others leave it out.", "The hull is built from a list of measured and predicted phases of these elements, in the same method. Most of those were relaxed by a learned potential and then loosely by DFT, which in a few left the potential's cell as it was.", "A label such as Sb1 counts that element's sites, in the structure's order.", "The formation energy is relative to hcp Mg, rhombohedral Sb and trigonal Se.", "The gap in r²SCAN+rVV10 is typically 20 to 30% too narrow, by our tests."], "values": {"formation_energy_eV_per_atom": -0.629, "energy_above_hull_meV_per_atom": 0, "cohesive_energy_eV_per_atom": 3.23, "band_gap_eV": 1.31, "gap_is_direct": false, "least_direct_gap_eV": 1.45, "density_g_per_cm3": 5.14, "volume_Å3_per_atom": 26.92, "magnetic_order": "none", "formation_energy_with_spin_orbit_eV_per_atom": -0.623, "band_gap_with_spin_orbit_eV": 1.21, "least_direct_gap_with_spin_orbit_eV": 1.37, "dimensions_of_bonding": 1, "is_polar": true, "nearest_neighbours_Å": {"Sb–Se": 2.61, "Mg–Se": 2.69}, "neighbours": {"Mg": "6 Se at 2.69 to 2.75 Å [MgSe₆ octahedron]", "Sb1": "6 Se (3 at 2.61 to 2.72 and 3 at 3.15 to 3.35 Å)", "Sb2": "5 Se (1 at 2.61, 2 at 2.71 and 2 at 3.16 Å) [2 more Se at 3.73 Å]", "Se1": "1 Mg at 2.69 Å and 3 Sb (2 at 2.71 and 1 at 3.35 Å)", "Se2": "1 Mg at 2.70 Å and 2 Sb at 2.72 Å", "Se3 and Se4": "3 Sb (1 at 2.61 and 2 at 3.15 to 3.16 Å) and 2 Mg at 2.74 to 2.75 Å"}, "shortest_distances_of_other_pairs_Å": {"Mg–Sb": 3.78, "Mg–Mg": 3.97, "Sb–Sb": 3.97}, "lowest_mixture_of_other_formulas": [{"formula": "Sb2Se3", "space_group": "Pnma", "share_of_atoms": 0.714, "formation_energy_eV_per_atom": -0.289, "structure_is_from": "the Materials Project"}, {"formula": "MgSe", "space_group": "Fm-3m", "share_of_atoms": 0.286, "formation_energy_eV_per_atom": -1.473, "structure_is_from": "the Materials Project"}], "energy_above_that_mixture_meV_per_atom": -2}, "structure": {"cell": {"a": 3.965, "b": 13.313, "c": 14.28}, "sites": [["Mg", "4a", 0, 0.1221, 0], ["Sb", "4a", 0, 0.1754, 0.377], ["Sb", "4a", 0, 0.4173, 0.1305], ["Se", "4a", 0, 0.0476, 0.1749], ["Se", "4a", 0, 0.1968, 0.8242], ["Se", "4a", 0, 0.2452, 0.5477], ["Se", "4a", 0, 0.4857, 0.9593]], "relaxed_in": "r²SCAN+rVV10", "before_relaxation": {"source": "a calculated one, made by putting other elements into a structure from the Materials Project or the Crystallography Open Database and relaxing it with the learned potential PET-OMat", "space_group": "Cmc2_1", "cell": {"a": 4.006, "b": 13.477, "c": 14.744}, "sites": [["Mg", "4a", 0, 0.1248, 0], ["Sb", "4a", 0, 0.1726, 0.3783], ["Sb", "4a", 0, 0.4193, 0.1269], ["Se", "4a", 0, 0.0493, 0.1713], ["Se", "4a", 0, 0.1993, 0.8281], ["Se", "4a", 0, 0.2424, 0.5455], ["Se", "4a", 0, 0.4874, 0.96]]}}, "notes_on_the_results": {"notes": ["Through its 6 Se, Mg shares edges with 2 Mg and 6 Sb, and corners with 5 Sb. Through its 6 Se, Sb1 shares edges with 3 Mg and 4 Sb, and corners with 3 Mg and 2 Sb (Sb–Se–Sb 122°). Through its 5 Se, Sb2 shares edges with 3 Mg and 4 Sb, and corners with 2 Mg and 2 Sb (Sb–Se–Sb 122°).", "The strongest bonds, judged by their lengths, form chains, and the shortest contact between those is Sb–Se at 3.15 Å.", "Another structure of this formula, one built by analogy with a form of CdSb₂Se₄, in space group C2/m, lies 11 meV per atom above the crystal.", "No moments survive from a start with parallel spins.", "The band gap is indirect, from a point near k = (0.11, 0, 0) to a point near k = (0, 0.52, 0.29). The least direct gap lies at a point near k = (0, 0.52, 0.18). Here k is in the reciprocal axes of the conventional cell."]}, "run_times": {"relaxation_and_ground_state": ["The learned potential PET-MAD, first guess at the structure, which DFT may not use (14 atoms): 18 s on 4 vCPUs (Intel Xeon).", "r²SCAN+rVV10 single point, 2 runs (14 atoms): 20 s (24 k-points, spin-polarised) and 32 s (20 k-points) on 4 vCPUs.", "r²SCAN+rVV10 relaxation, 2 runs (14 atoms): 45 s (180 k-points, 4 steps) and 66 s (24 k-points, 10 steps) on 4 vCPUs.", "r²SCAN+rVV10 single point with band energies, 3 runs (14 atoms, 24 k-points): from 26 s (bands at 30 k-points) to 50 s (bands at 33 k-points) on 4 vCPUs, summing to 1.9 min.", "r²SCAN+rVV10 single point with band energies (14 atoms, 24 k-points, bands at 25 k-points): 15 s on 16 vCPUs (AMD EPYC).", "r²SCAN+rVV10+SOC single point with band energies (14 atoms, 20 k-points, bands at 12 k-points): 33 s on 16 vCPUs (AMD EPYC).", "Together these used 33 vCPU-minutes."]}}